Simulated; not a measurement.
{"formula": "Sr(SCN)2", "space_group": "C2/c", "property": "Seebeck coefficient against doping and temperature", "of": {"carriers": "electrons"}, "method": {"name": "Boltzmann equation at a constant relaxation time, on r²SCAN's bands with spin–orbit coupling", "program": "The DFT code and BoltzTraP2 26.3.1", "known_error": "In our only tests with gaps over 1 eV in r²SCAN, on three oxides and TiCoSb, whose gaps reach 2.2 eV, it fell short of all 14 measured coefficients, typically by a third."}, "notes": ["BoltzTraP2 interpolated the bands from 329 k-points that symmetry leaves distinct, and misses further points near the edges by about 2 meV.", "Each mass is that of one parabolic band with as many electrons and the same conductivity or Seebeck coefficient.", "The values without an axis are for grains of all orientations side by side. In so low a symmetry the axes are the conductivity's principal ones, which are found anew at each doping and temperature.", "While one sign of carrier conducts, the coefficient depends on how the relaxation time changes with energy, and not on its length. The second set of values has scattering in proportion to the density of states, which in doped crystals missed measurements by more, nearly always falling short, and sometimes had the wrong sign.", "Doping only moves the Fermi level in the static crystal's bands, which is crude at 10²¹ per cm³. Phonon drag and polarons are left out, and whether the crystal can be so doped or so heated isn't calculated.", "The remaining notes are on the crystal's structure and ground state.", "The gap in r²SCAN is typically 20 to 30% too narrow, by our tests."], "caution": "Some of these results are doubtful; see the notes after them.", "values": {"net_doping_per_cm3": [1e+18, 1e+19, 1e+20, 1e+21], "seebeck_coefficient_microvolt_per_K": {"300 K": [-716, -518, -320, -127], "600 K": [-769, -570, -372, -172], "900 K": [-796, -597, -399, -199]}, "seebeck_coefficient_with_scattering_by_density_of_states_microvolt_per_K": {"300 K": [-678, -480, -289, -133], "600 K": [-777, -579, -382, -191], "900 K": [-805, -606, -408, -208]}, "seebeck_coefficient_by_axis_microvolt_per_K": {"best conducting": {"300 K": [-706, -508, -310, -114], "600 K": [-757, -558, -360, -161], "900 K": [-784, -586, -387, -187]}, "second": {"300 K": [-755, -557, -360, -164], "600 K": [-801, -602, -404, -199], "900 K": [-820, -622, -423, -220]}, "third": {"300 K": [-706, -507, -310, -117], "600 K": [-756, -558, -359, -160], "900 K": [-788, -590, -391, -193]}}, "conductivity_over_relaxation_time_1e18_per_ohm_m_s": {"300 K": [0.013, 0.13, 1.3, 12], "600 K": [0.011, 0.11, 1.1, 10], "900 K": [0.01, 0.1, 1.0, 9.7]}, "conductivity_over_relaxation_time_by_axis_1e18_per_ohm_m_s": {"best conducting": {"300 K": [0.026, 0.26, 2.6, 22], "600 K": [0.021, 0.21, 2.0, 19], "900 K": [0.018, 0.18, 1.8, 16]}, "second": {"300 K": [0.0079, 0.079, 0.8, 9.1], "600 K": [0.0092, 0.092, 0.93, 9.7], "900 K": [0.0096, 0.096, 0.96, 9.7]}, "third": {"300 K": [0.0046, 0.046, 0.45, 3.8], "600 K": [0.0036, 0.036, 0.35, 3.2], "900 K": [0.0031, 0.031, 0.31, 2.9]}}, "fermi_level_above_the_conduction_band_bottom_eV": {"300 K": [-0.15, -0.09, -0.03, 0.05], "600 K": [-0.35, -0.24, -0.12, 0.02], "900 K": [-0.57, -0.39, -0.21, -0.01]}, "conductivity_mass_in_electron_masses": {"300 K": [2.2, 2.2, 2.2, 2.4], "600 K": [2.5, 2.5, 2.5, 2.7], "900 K": [2.8, 2.8, 2.8, 2.9]}, "seebeck_mass_in_electron_masses": {"300 K": [5.6, 5.6, 5.6, 4.9], "600 K": [4.2, 4.2, 4.2, 3.8], "900 K": [3.5, 3.5, 3.4, 3.2]}, "highest_power_factor_over_relaxation_time_1e10_W_per_m_K2_s": {"300 K": 21, "600 K": 31, "900 K": 38}, "doping_at_that_power_factor_per_cm3": {"300 K": 6e+20, "600 K": 9e+20, "900 K": 1e+21}, "seebeck_coefficient_at_that_power_factor_microvolt_per_K": {"300 K": -175, "600 K": -186, "900 K": -199}, "gap_of_these_bands_eV": 4.24}, "structure": {"cell": {"a": 10.012, "b": 6.613, "c": 8.127, "beta": 90.42}, "sites": [["Sr", "4e", 0, 0.095, 0.25], ["C", "8f", 0.1182, 0.3594, 0.8957], ["N", "8f", 0.0592, 0.2187, 0.9467], ["S", "8f", 0.2012, 0.4502, 0.3228]], "relaxed_in": "r²SCAN", "starting_structure": "a measured one from the Crystallography Open Database"}, "ground_state": {"method": "r²SCAN", "program": "dft", "energy_above_hull_meV_per_atom": 144, "magnetic_order": "none"}, "notes_on_the_results": {"notes": ["The bands have a gap of 4.24 eV, against a gap of 4.24 eV without spin–orbit coupling.", "Within 0.3 eV of their bottom, the conduction bands have minima at a point near k = (0, 0.5, 0) (2 valleys), at a point near k = (0.97, 0, 0.25) (2 valleys, 0.04 eV higher) and at the zone-boundary point k = (1, 0, 0) (one valley, 0.23 eV higher). Here k is in the reciprocal axes of the conventional cell. Valleys with a barrier of under 15 meV between them count as one.", "The highest power factor is sought among the dopings of 10¹⁷ to 10²¹ per cm³ that give the coefficient the carriers' own sign, and leave the Fermi level within 0.5 eV of the gap. At 900 K it is still rising at one of those limits."]}, "run_times": {"this_property": ["r²SCAN+SOC single point with band energies, 3 runs (14 atoms, 45 k-points): from 15 s (bands at 31 k-points) to 61 s (bands at 288 k-points) on 16 vCPUs (AMD EPYC), summing to 96 s.", "BoltzTraP2, band interpolation and Boltzmann transport (14 atoms, 15 bands, 329 irreducible k-points): 5 s on 4 vCPUs (AMD EPYC).", "BoltzTraP2, band interpolation and search for valleys (14 atoms, 15 bands, 329 irreducible k-points): 3 s on 4 vCPUs (AMD EPYC).", "Together these used 26 vCPU-minutes."]}}